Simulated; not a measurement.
{"formula": "Rb2Y2SnO6", "space_group": "C2/m", "property": "band gap", "method": {"name": "HSE06, without phonons or spin–orbit coupling, but for the values that name the coupling", "program": "dft", "known_error": "In our tests on crystals other than halides to which it gave 4 to 6 eV, HSE06 missed 14 measured band gaps by 0.4 eV on average, nearly always too narrow, and 28 edges of absorption by as much, either way."}, "notes": ["The change that spin–orbit coupling makes to the gap is from HSE06 made self-consistent with it.", "Coordinates of k are in the reciprocal axes of the conventional cell."], "values": {"band_gap_eV": 4.73, "gap_type": "indirect", "valence_top_at": "zone-boundary point k = (0, 1, 0)", "conduction_bottom_at": "Γ", "least_direct_gap_eV": 4.92, "least_direct_gap_at": "Γ", "band_gap_with_spin_orbit_eV": 4.73, "least_direct_gap_with_spin_orbit_eV": 4.92}, "structure": {"cell": {"a": 5.855, "b": 10.071, "c": 6.883, "beta": 105.94}, "sites": [["Rb", "4g", 0, 0.1662, 0], ["Y", "4h", 0, 0.3346, 0.5], ["Sn", "2c", 0, 0, 0.5], ["O", "4i", 0.2523, 0, 0.3354], ["O", "8j", 0.2074, 0.158, 0.6646]], "relaxed_in": "r²SCAN", "starting_structure": "a calculated one from the Alexandria database"}, "ground_state": {"method": "r²SCAN", "program": "dft", "energy_above_hull_meV_per_atom": 54, "band_gap_eV": 3.74, "band_gap_with_spin_orbit_eV": 3.74, "magnetic_order": "none"}, "run_times": {"this_property": ["HSE06 single point with band energies, 2 runs (11 atoms): 11 s (30 k-points, bands at 5 k-points) and 11 s (3×3×3 k-mesh, bands at 1 k-point) on 16 vCPUs (Intel Xeon).", "HSE06+SOC single point with band energies (11 atoms, 3×3×3 k-mesh, bands at 1 k-point): 64 s on 16 vCPUs (Intel Xeon).", "Together these used 23 vCPU-minutes."]}}